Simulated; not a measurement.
{"formula": "HfCoAs", "space_group": "Pnma", "property": "plasma frequency and Fermi velocity", "method": {"name": "r²SCAN", "program": "The DFT code and BoltzTraP2 26.3.1", "known_error": "In our tests on 28 metals, its plasma frequencies missed the measured ones by 13% in the median and were mostly too high, most of all in the magnets Fe and FeSn, at 1.7 and 2.6 times the measured."}, "notes": ["BoltzTraP2 interpolated the bands from 9720 irreducible k-points. The sums over the Fermi surface are at 300 K, without spin–orbit coupling. The plasma frequency is Drude's, unscreened. All electrons are taken to have one mean free path λ, which isn't calculated. Correlations that make electrons heavier are left out.", "The remaining notes are on the crystal's structure and ground state.", "A real form can lie above another if it is made at high pressure or temperature. DFT can also misrank two forms, as r²SCAN puts rutile above anatase, and hcp Co above bcc.", "r²SCAN puts the magnetic metals Cr, Fe and Co too low in energy beside many of their compounds, so one that has been made can seem unstable, most of all where that element is among its competing phases."], "caution": "Some of these results are doubtful; see the notes after them.", "structure": {"cell": {"a": 6.431, "b": 3.797, "c": 7.195}, "sites": [["Hf", "4c", 0.0193, 0.25, 0.1875], ["Co", "4c", 0.1377, 0.25, 0.5637], ["As", "4c", 0.2683, 0.25, 0.8849]], "relaxed_in": "r²SCAN", "starting_structure": "a calculated one from the Materials Project"}, "values": {"plasma_frequency_eV": 0.83, "rms_fermi_velocity_1e5_m_per_s": 2.33, "resistivity_times_mean_free_path_1e-16_ohm_m2": 183, "lowest_plasma_frequency_eV": 0.68, "highest_plasma_frequency_eV": 0.97, "resistivity_times_mean_free_path_along_best_axis_1e-16_ohm_m2": 133, "resistivity_times_mean_free_path_along_worst_axis_1e-16_ohm_m2": 260}, "ground_state": {"method": "r²SCAN", "program": "dft", "energy_above_hull_meV_per_atom": 46, "magnetic_order": "none"}, "notes_on_the_results": {"notes": ["The plasma frequency is 0.97 eV along b, 0.81 along c and 0.68 along a, with a root mean square of 0.83. On their own k-mesh, these sums have 0.071 states per eV and atom at the Fermi level.", "The resistivity times λ is 133 × 10⁻¹⁶ Ω m² along b, 198 along c and 260 along a, with a harmonic mean of 183.", "In this method it has few carriers, whose number rests on a slight overlap of the bands, so these figures are only rough.", "The remaining notes are on the crystal's structure and ground state.", "The crystal lies 46 meV per atom above another structure of this formula, one from Alexandria in space group F-43m.", "The ground state's bands, in r²SCAN, touch or overlap only slightly, and that functional can close a real gap."]}, "run_times": {"this_property": ["r²SCAN single point with band energies, 19 runs (12 atoms, 144 k-points): from 9 s (bands at 90 k-points) to 57 s (bands at 1,388 k-points) on 16 vCPUs (AMD EPYC), summing to 11 min.", "BoltzTraP2, band interpolation and Boltzmann transport, 4 runs (12 atoms, 6 bands): from 3 s (90 irreducible k-points) to 12 s (1,316 irreducible k-points) on 4 vCPUs (AMD EPYC), summing to 22 s.", "BoltzTraP2, band interpolation and Boltzmann transport, 2 runs (12 atoms, 6 bands): 37 s (3,510 irreducible k-points) and 5.0 min (9,720 irreducible k-points) on 32 vCPUs (AMD EPYC).", "Together these used 5.9 vCPU-hours."]}}